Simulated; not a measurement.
{"formula": "MoOF", "space_group": "C2/m", "property": "Bader charges", "method": {"name": "r²SCAN+U+rVV10 (U = 2.7 eV on Mo), with Bader's analysis of the density", "program": "our DFT code", "known_error": "In our tests on over 100 crystals, our DFT code's and VASP's mean charges of an element differed by 0.01 e in the median, and by about 0.3 e at most, in perchlorates, where our DFT code's match a calculation with all the electrons."}, "notes": ["A Bader charge is not an oxidation state: in a salt it's usually smaller, and in an alloy it also counts how the atoms share the space.", "Our own script averages the atoms' charges, and gives any maximum of the density on a bond between two like atoms of a non-metal or metalloid to those atoms.", "The remaining notes are on the crystal's structure and ground state.", "In r²SCAN+U, our DFT code puts Mo₂O₃, of which our lists have no measured sample, 0.2 eV per Mo below a mixture of Mo and MoO₂, with the metal at its fitted energy. VASP, whose U acts on other orbitals, puts it 0.1 eV above. So the energy of a reaction in which trivalent Mo changes its valence is unsure by a few tenths of an eV per Mo, which can bear on the energy above the hull.", "r²SCAN+U+rVV10 can choose the wrong magnetic order, or give one to a crystal that really has none."], "caution": "The crystal's structure or ground state is in some doubt; see the notes after the results.", "values": {"mean_charges_e": {"Mo": 1.97, "O": -1.19, "F": -0.78}, "mean_basin_volumes_Å3": {"Mo": 13.9, "O": 12.3, "F": 11.7}}, "structure": {"cell": {"a": 9.784, "b": 3.331, "c": 5.854, "beta": 127.28}, "sites": [["Mo", "4i", 0.24, 0, 0.2589], ["O", "4i", 0.365, 0, 0.6938], ["F", "4i", 0.1368, 0, 0.7994]], "relaxed_in": "r²SCAN+U+rVV10 (U = 2.7 eV on Mo)", "starting_structure": "a calculated one from the Alexandria database"}, "ground_state": {"method": "r²SCAN+U+rVV10", "program": "our DFT code", "energy_above_hull_meV_per_atom": 194, "magnetic_order": "antiferromagnetic"}, "notes_on_the_results": {"notes": ["The remaining notes are on the crystal's structure and ground state.", "Another structure of this formula, one built by analogy with a form of CrOF, in space group P2_1/c, lies 122 meV per atom below the crystal.", "A U works against bonds between atoms of Mo or W, and favours moments in their place. In this crystal, atoms of Mo or W have moments, and their polyhedra share edges or faces. Not all such neighbours really bond. But if these do, their moments, their couplings and the gap may be false, and a form with shorter bonds may be more stable. An oxide may also seem much more stable than it is: of 36 with such moments, the U lowered the energy above the hull in 28, and by over 100 meV per atom in 11.", "The gap in r²SCAN+U+rVV10 may be too narrow, but a U on Mo or W can also open a gap in a crystal that is really a metal."]}, "run_times": {"this_property": ["Our DFT code, r²SCAN+U+rVV10 single point with Bader charges (12 atoms, 270 k-points, spin-polarised): 18 s on 16 vCPUs (AMD EPYC)."]}}